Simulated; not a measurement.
{"formula": "K3Sr(CO3)(PO4)", "space_group": "P2_1/m", "property": "effective masses", "method": {"name": "r²SCAN without spin–orbit coupling or phonons, as the bare bands' conductivity masses, averaged over each edge's carriers at 300 K", "program": "The DFT code and BoltzTraP2 26.3.1", "known_error": "We have no test on bands as narrow as its holes', whose masses depend strongly on the functional, and whose real carriers often hop as small polarons, while in our tests the electrons' masses of 12 semiconductors were 8% off HSE06's."}, "notes": ["A carrier's mass is the harmonic mean over directions.", "The distance to the next band is the least at one k-point, among the states within 0.1 eV of the edge.", "A density-of-states mass gives the effective density of states at 300 K, and can lie under the conductivity mass where a band isn't parabolic.", "Coordinates of k are in the reciprocal axes of the conventional cell.", "The remaining notes are on the crystal's structure and ground state.", "The gap in r²SCAN is typically 20 to 30% too narrow, by our tests."], "structure": {"cell": {"a": 5.603, "b": 7.459, "c": 9.993, "beta": 91.01}, "sites": [["K", "2e", 0.2426, 0.25, 0.4178], ["K", "4f", 0.2531, 0.5027, 0.7495], ["Sr", "2e", 0.7745, 0.25, 0.8778], ["C", "2e", 0.7489, 0.25, 0.5748], ["P", "2e", 0.2994, 0.25, 0.0906], ["O", "2e", 0.2083, 0.25, 0.9431], ["O", "2e", 0.5551, 0.25, 0.6436], ["O", "2e", 0.5757, 0.25, 0.0905], ["O", "2e", 0.7383, 0.25, 0.4461], ["O", "2e", 0.9536, 0.25, 0.6368], ["O", "4f", 0.2128, 0.0812, 0.1657]], "relaxed_in": "r²SCAN", "starting_structure": "a calculated one from the Materials Project"}, "values": {"electron_mass_mₑ": 0.64, "electron_masses_by_direction_mₑ": {"along b": 0.52, "along a": 0.66, "along c": 0.81}, "electron_density_of_states_mass_mₑ": 0.64, "effective_density_of_conduction_states_at_300_K_per_cm3": 1.3e+19, "conduction_bottom_at": "Γ", "distance_to_the_next_conduction_band_eV": 1.25, "hole_mass_mₑ": 20, "hole_masses_by_direction_mₑ": {"at 12° from a": 11, "along b": 33, "at 12° from the normal to the ab plane": 34}, "hole_density_of_states_mass_mₑ": 17, "effective_density_of_valence_states_at_300_K_per_cm3": 1.7e+21, "valence_top_at": "zone-boundary point k = (0, 0, 0.5)", "distance_to_the_next_valence_band_eV": 0.0}, "ground_state": {"method": "r²SCAN", "program": "dft", "energy_above_hull_meV_per_atom": 28, "magnetic_order": "none"}, "run_times": {"this_property": ["r²SCAN single point with band energies, 5 runs (26 atoms, 24 k-points): from 16 s (bands at 220 k-points) to 50 s (bands at 320 k-points) on 16 vCPUs (Intel Xeon), summing to 2.3 min.", "r²SCAN single point with band energies (26 atoms, 24 k-points, bands at 1 k-point): 21 s on 4 vCPUs (Intel Xeon).", "BoltzTraP2, band interpolation and Boltzmann transport (26 atoms, 9 bands, 428 irreducible k-points): 6 s on 4 vCPUs (AMD EPYC).", "Together these used 38 vCPU-minutes."]}}